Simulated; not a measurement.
{"formula": "HgInAlTe4", "space_group": "I-4", "property": "electric field gradients and quadrupole couplings", "method": {"name": "r²SCAN+rVV10", "program": "dft", "known_error": "These runs use's own PAW data, which differ from the ground state's."}, "notes": ["The gradients are for atoms at rest. Vzz is the tensor's principal value of largest size. A coupling is the size of eQVzz/h, for the isotope's tabulated quadrupole moment Q (Stone, IAEA, INDC(NDS)-0833, 2021).", "Spin–orbit coupling is left out, which can move the gradients at and beside Hg, In and Te. In our tests it moved some heavy elements' by next to nothing, and Bi's in Bi₂Se₃ by over half.", "We haven't compared a gradient at Hg with measurement, so the known error doesn't cover it.", "The remaining notes are on the crystal's structure and ground state.", "The gap in r²SCAN+rVV10 is typically 20 to 30% too narrow, by our tests.", "With spin–orbit coupling a gap in r²SCAN+rVV10 is usually too narrow, so it needn't be nearer the real one than the gap without."], "structure": {"cell": {"a": 6.186, "c": 12.236}, "sites": [["Hg", "2a", 0, 0, 0], ["In", "2c", 0, 0.5, 0.25], ["Al", "2b", 0, 0, 0.5], ["Te", "8g", 0.2089, 0.2609, 0.6329]], "relaxed_in": "r²SCAN+rVV10", "starting_structure": "a calculated one, made by putting other elements into a structure from the Materials Project or the Crystallography Open Database and relaxing it with the learned potential PET-OMat"}, "values": {"sites": {"Hg": {"Vzz_1e21_V_per_m2": 3.03, "asymmetry": 0.0, "Vzz_axis": "along c", "isotope": "201Hg", "quadrupole_coupling_size_MHz": 28.4, "highest_NQR_line_MHz": 14.2}, "In": {"Vzz_1e21_V_per_m2": 1.72, "asymmetry": 0.0, "isotope": "115In", "quadrupole_coupling_size_MHz": 32.1, "highest_NQR_line_MHz": 5.36}, "Al": {"Vzz_1e21_V_per_m2": -0.35, "asymmetry": 0.0, "isotope": "27Al", "quadrupole_coupling_size_MHz": 1.26, "highest_NQR_line_MHz": 0.377}, "Te": {"Vzz_1e21_V_per_m2": -22.5, "asymmetry": 0.46}}}, "ground_state": {"method": "r²SCAN+rVV10", "program": "dft", "energy_above_hull_meV_per_atom": 0, "magnetic_order": "none"}, "run_times": {"this_property": ["r²SCAN+rVV10 single point with electric field gradients (7 atoms, 200 k-points): 64 s on 4 vCPUs (Intel Xeon)."]}}